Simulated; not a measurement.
{"formula": "Ca3MgNb2O9", "space_group": "P2_1/c", "property": "spin–orbit splittings at the band edges", "method": {"name": "r²SCAN with spin–orbit coupling", "program": "dft", "known_error": "In our tests on 11 semiconductors with no atom heavier than tellurium, r²SCAN's split-off energies were typically 5% under the measured ones (in Carrier and Wei, arXiv:cond-mat/0403409), while its gaps are usually too narrow, and its spin splittings have had only one test against measurement (Sakano et al., arXiv:1205.3005)."}, "notes": ["The bands, and so the gap, were made self-consistent with spin–orbit coupling, with no atom moved.", "The crystal has an inversion, which with time reversal keeps every level twofold, so no band's spins are split.", "Coordinates of k are in the reciprocal axes of the conventional cell.", "The remaining notes are on the crystal's structure and ground state.", "In a wide-gap oxide of Ti, V, Nb, Ta, Mo or W, the gap in r²SCAN is typically 0 to 15% below the measured edge of absorption, by our tests."], "values": {"r²SCAN_gap_without_the_coupling_eV": 3.95, "r²SCAN_gap_with_the_coupling_eV": 3.94, "valence_top_at": "near k = (0.04, 0.33, −0.33)", "conduction_bottom_at": "Γ", "valence_spin_splitting_meV": 0, "valence_spin_splitting_coefficient_α_eV_Å": 0, "conduction_spin_splitting_meV": 0, "conduction_spin_splitting_coefficient_α_eV_Å": 0}, "structure": {"cell": {"a": 9.597, "b": 5.446, "c": 16.579, "beta": 124.36}, "sites": [["Ca", "4e", 0.0501, 0.0143, 0.3994], ["Ca", "4e", 0.2845, 0.5068, 0.7699], ["Ca", "4e", 0.3809, 0.0163, 0.069], ["Mg", "2a", 0, 0, 0], ["Mg", "2d", 0.5, 0, 0.5], ["Nb", "4e", 0.1759, 0.504, 0.3401], ["Nb", "4e", 0.3265, 0.5096, 0.1592], ["O", "4e", 0.0451, 0.7035, 0.7496], ["O", "4e", 0.1063, 0.5948, 0.4242], ["O", "4e", 0.1586, 0.1932, 0.5537], ["O", "4e", 0.1869, 0.7037, 0.6185], ["O", "4e", 0.2298, 0.0884, 0.7393], ["O", "4e", 0.2808, 0.2073, 0.4126], ["O", "4e", 0.3778, 0.6962, 0.4104], ["O", "4e", 0.4344, 0.5973, 0.0952], ["O", "4e", 0.4849, 0.2082, 0.2197]], "relaxed_in": "r²SCAN", "starting_structure": "a guess, made by putting other elements into another crystal's structure, and relaxing or resizing it with learned potentials"}, "ground_state": {"method": "r²SCAN", "program": "dft", "energy_above_hull_meV_per_atom": 0, "magnetic_order": "none"}, "notes_on_the_results": {"notes": ["Without the coupling, neither edge is a threefold level that lies clear of the other bands, so no split-off energy is given."]}, "run_times": {"this_property": ["r²SCAN+SOC single point with band energies (60 atoms, 16 k-points, with a search for the band edges over many further k-points): 67 s on 16 vCPUs (AMD EPYC)."]}}